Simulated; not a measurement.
{"formula": "La4Au5Ge2", "space_group": "P2/m", "property": "orbital make-up of the electronic states", "method": {"name": "r²SCAN, with Löwdin's projections of the states", "program": "our DFT code", "known_error": "In our tests on 61 crystals, our DFT code and VASP agreed within 0.05 eV on a centre and 1 point on a share nine times in ten, but another choice of orbitals often changes a share by 10 to 60% of itself, and typically moves a centre by 0.1 eV, or by 0.3 for an early metal's d and 0.7 for a metal's p."}, "notes": ["Our DFT code projects the states on free atoms' orbitals, made orthogonal by Löwdin's method, and our own script averages over energy, so counts and shares are approximate.", "A shell's centre is the mean energy of the middle 80% of its filled states, over all its element's atoms, and its marks are the means around their 10% and 90% points. Its count includes its share of the bonds, so a formally empty shell has one too.", "Energies are from the Fermi level, and states are counted down to −12 eV, or −17 for La 5d, Ge 4s and Ge 4p. A shell may have gaps between its marks, so its centre is a mean and needn't be a level. Weight in a distant band can pull a mark far out, and the centre too.", "Densities of states are of both spins, and are converged to about 5%, except beside narrow peaks and in dips. Those at the Fermi level are averaged over about 0.1 eV, so beside a steep edge they take in its tail.", "The rest of the states lies in shells that aren't named, such as most elements' outer s, or in no orbital, as between the atoms. Most metals' empty p shells aren't projected on, so their neighbours' counts and shares take in part of that weight.", "The d shell of La is wide enough to take in part of the neighbours' states, so its weight in the filled states and at the Fermi level can be too high.", "The f shell of La is empty in the free atom, so its count is mixed in from other states, and its weight in the filled states and at the Fermi level depends much on the projection.", "These states are calculated without spin–orbit coupling, which would split Au 5d."], "values": {"filled_shells": {"La 5d": {"electrons_per_atom": 2.1, "centre_eV": -2.62, "lower_mark_eV": -6.2, "upper_mark_eV": -0.3}, "La 4f": {"electrons_per_atom": 0.2, "centre_eV": -2.12, "lower_mark_eV": -5.3, "upper_mark_eV": -0.2}, "Au 5d": {"electrons_per_atom": 9.6, "centre_eV": -4.83, "lower_mark_eV": -5.7, "upper_mark_eV": -3.7}, "Ge 4s": {"electrons_per_atom": 1.4, "centre_eV": -8.53, "lower_mark_eV": -10.2, "upper_mark_eV": -3.0}, "Ge 4p": {"electrons_per_atom": 2.9, "centre_eV": -2.65, "lower_mark_eV": -6.1, "upper_mark_eV": -0.5}}, "states_at_the_fermi_level_per_eV_per_atom": 0.57, "mean_states_per_eV_per_atom_in_ranges_from_the_fermi_level": {"−1.5 to 0 eV": 0.52, "−0.3 to 0 eV": 0.61, "0 to 0.3 eV": 0.54, "0 to 1.5 eV": 0.7}, "shares_at_the_fermi_level_percent": {"La 5d": 51, "Ge 4p": 15, "La 4f": 6, "Au 5d": 6, "Ge 4s": 1, "the rest": 21}, "states_at_the_fermi_level_per_eV_per_atom_of_its_element": {"La 5d": 0.81, "La 4f": 0.1, "Au 5d": 0.07, "Ge 4s": 0.027, "Ge 4p": 0.46}}, "structure": {"cell": {"a": 7.645, "b": 4.111, "c": 8.761, "beta": 92.4}, "sites": [["La", "2m", 0.2427, 0, 0.3816], ["La", "2m", 0.2773, 0, 0.8604], ["Au", "1b", 0, 0.5, 0], ["Au", "2n", 0.0812, 0.5, 0.6453], ["Au", "2n", 0.3654, 0.5, 0.118], ["Ge", "2n", 0.4367, 0.5, 0.6263]], "relaxed_in": "r²SCAN", "starting_structure": "a calculated one from the Alexandria database"}, "ground_state": {"method": "r²SCAN", "program": "our DFT code", "energy_above_hull_meV_per_atom": 98, "magnetic_order": "none"}, "notes_on_the_results": {"notes": ["Within 1.5 eV of the Fermi level the density of states, per eV and atom and averaged over about 0.1 eV, is highest (0.91) at the upper end of that range. Within 1.5 eV of the Fermi level it is lowest (0.44) at −0.70 eV."]}, "run_times": {"this_property": ["Our DFT code, r²SCAN single point with density of states (11 atoms, 180 k-points, 1,152-point k-mesh for the density of states): 2.1 min on 16 vCPUs (Intel Xeon)."]}}